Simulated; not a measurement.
{"material": "amorphous SiO₂/largely crystalline HfO₂ with an oxide layer of 75% Dy and 25% Ba", "family": "dipole layers between amorphous silica and largely crystalline hafnia", "design": {"dopant": "Dy", "codopant": "Ba", "share": 25}, "added_cations_1e14_per_cm2": {"Ba": 1.81, "Dy": 5.44}, "method": "Learned potentials made this structure. NEP89 quenched the two films, and PET-MAD relaxed them, and then, with every mass set to 25 u, melted the middle of the stack at 5000 K, held it at 3200 K for 4.5 ps, cooled it to 1400 K in 9 ps and then to 100 K, and relaxed it. r²SCAN in our DFT code at 500 eV (PAW, Γ point, dipole correction) then relaxed it for up to 12 steps, towards 0.12 eV/Å. Atoms tagged 0 stayed where the potentials put them, and those tagged 2 moved as one body. The undoped stacks' and crystalline oxides' values were calculated beforehand in our DFT code, with the same PAW files. A threshold shift is the vacuum step of a blank, which is the same stack with a layer of HfO₂, less this stack's. The learned potential is poor for open 4f shells, so it melted Y in place of Dy, and only the DFT relaxation tells the two apart. There Dy is trivalent, with its 4f electrons held in the core, so their levels are left out of the gap.", "check_against_measurements": "This method missed its check: for six elements, differences between mean shifts were 0.32 V off, where 0.25 was allowed and predicting no change gives 0.44. That supports a large change's direction, and not its size. The other quantities are unchecked. No measured shift was compared for Ba. Measured with Dy alone, in other stacks: about −0.25 V from a 1 nm cap, of which an unknown share reached the interface (Van Elshocht et al., Journal of Vacuum Science and Technology B 27, 209, 2009).", "limits": "There is no silicon channel, gate metal or fixed charge, and the layer was put at the interface by hand. The potentials have no explicit long-range electrostatics. PET-MAD's energies favour large dipoles more than r²SCAN's do, so it probably exaggerates differences between layers. The slab's free faces can set its gap. The melt's height is fixed by an assumed volume for each oxide, which the added thickness mostly repeats.", "note": "This is one small glass. Its step scatters from glass to glass by 0.6 to 1.2 V, depending on the layer, so only the mean of many is a prediction. A state's shares are as our DFT code divides it among the atoms, and another division would give other shares.", "caution": "Some of these results are doubtful; see the notes after them.", "zero_of_the_shifts": "The blank only adds HfO₂ to HfO₂, which should shift nothing, yet its vacuum step lies 0.26 ± 0.05 V from that of the stack with no layer, for an unknown cause. So the zero of these shifts is unsure by about that much, and those from the blank were mostly more negative than the measured ones.", "threshold_shift_of_all_cells_V": {"mean": -0.667, "standard_error": 0.075, "cells": 128, "mean_from_the_stack_with_no_layer": -0.402}, "r2SCAN": {"vacuum_step_hafnia_less_silica_eV": -1.595, "slab_gap_eV": 3.908, "highest_filled_state_shares": {"O": 0.96, "Si": 0.03, "Hf": 0.0, "Dy": 0.01, "Ba": 0.0}, "lowest_empty_state_shares": {"O": 0.4, "Si": 0.0, "Hf": 0.6, "Dy": 0.0, "Ba": 0.0}, "threshold_shift_V": 0.102, "largest_force_left_eV_per_angstrom": 0.106, "dopants": {"Ba": {"effective_coordination_number": 5.86, "oxygen_bond_angstrom": 2.685, "share_of_its_oxygens_on_Si": 0.92, "share_of_its_oxygens_on_Hf": 0.33}, "Dy": {"effective_coordination_number": 5.26, "oxygen_bond_angstrom": 2.263, "share_of_its_oxygens_on_Si": 0.71, "share_of_its_oxygens_on_Hf": 0.33}}, "Si_O_Si_bridges": 37, "oxygens_on_one_Si": 22, "O_O_bonds": 0}, "HSE06_on_that_structure": {"vacuum_step_hafnia_less_silica_eV": -1.733, "slab_gap_eV": 4.99}, "structure_from_the_learned_potentials": {"cell_angstrom": [10.5, 10.5, 29.0], "elements": "O Si Si O O Si Si O O Si O O Si O O O O O Si O O O O O O O O O Si O O Si O O O Si Si O O O Si O O O Si O O Si O O Si Si Si O Si O O O O Si O O Si Si Si O Si Si O O O O Hf Hf O Hf Hf O O O Hf Hf O O O O O O O O O O Hf O O O Hf Hf Hf O O O O O O Hf O Hf O O O O O O O O O Hf Hf Hf O O O Hf O O O Hf O O Hf Hf Hf O O Hf O O Hf O O Hf O Hf O O Dy O O O O Dy Ba Dy Dy O O Ba O Dy Dy O O", "tags": "1000101111101001001100001010101011101111000010000101110001101010001001101211121122121222121222211212211122211212112222212111111212112122221111221111111111111111111", "positions_angstrom": [[10.462, 2.85, 10.987], [2.773, 7.508, 6.082], [5.548, 6.995, 6.886], [3.584, 1.217, 7.827], [2.371, 2.261, 9.821], [3.217, 6.475, 8.593], [1.805, 6.059, 11.254], [0.465, 1.903, 18.677], [3.996, 0.094, 10.236], [4.62, 10.141, 11.692], [7.695, 2.588, 9.286], [2.497, 7.604, 7.682], [1.874, 1.268, 18.014], [8.548, 8.969, 5.924], [0.393, 4.509, 6.661], [8.595, 8.328, 11.091], [6.854, 7.806, 7.398], [10.115, 5.268, 9.024], [3.736, 1.484, 9.424], [2.808, 8.073, 14.718], [9.142, 8.653, 8.495], [6.147, 5.694, 6.125], [2.276, 0.732, 5.695], [8.913, 0.657, 7.462], [9.067, 2.49, 14.716], [10.33, 0.14, 5.317], [9.835, 7.434, 15.922], [8.212, 4.478, 7.368], [5.198, 10.146, 16.383], [4.796, 1.503, 5.545], [0.165, 6.353, 11.454], [2.027, 4.667, 6.615], [2.849, 6.649, 10.15], [3.708, 8.881, 12.229], [4.993, 2.448, 9.935], [0.05, 9.358, 8.915], [6.21, 3.395, 9.411], [1.952, 2.118, 12.387], [4.553, 0.841, 12.747], [0.218, 8.787, 12.56], [6.69, 4.342, 6.825], [7.545, 0.778, 5.201], [4.416, 7.71, 5.93], [2.776, 3.269, 6.205], [7.721, 9.77, 11.089], [5.593, 3.934, 7.968], [2.401, 5.958, 5.647], [9.656, 5.201, 7.476], [9.346, 6.672, 6.866], [6.158, 9.533, 11.569], [8.824, 0.057, 5.929], [1.578, 2.935, 11.067], [10.211, 7.989, 11.256], [10.391, 0.042, 10.002], [1.202, 10.078, 6.022], [2.55, 5.073, 8.103], [4.798, 6.534, 8.247], [0.635, 8.191, 9.921], [6.663, 4.477, 10.506], [6.364, 1.635, 5.958], [6.881, 3.893, 15.08], [6.475, 1.238, 7.54], [8.495, 4.034, 14.612], [3.366, 1.736, 6.312], [7.773, 1.135, 8.524], [0.888, 9.844, 7.613], [3.469, 7.683, 13.266], [8.456, 7.984, 7.19], [6.737, 3.186, 5.713], [2.073, 4.478, 11.22], [7.538, 10.495, 9.64], [1.851, 8.677, 5.429], [6.596, 5.976, 18.449], [4.658, 2.176, 23.373], [6.09, 6.052, 16.474], [4.66, 3.32, 19.548], [1.321, 8.806, 19.559], [2.907, 1.027, 23.797], [2.92, 2.174, 18.976], [1.067, 4.781, 18.036], [2.905, 10.093, 22.27], [6.41, 10.092, 22.268], [5.376, 2.655, 17.678], [4.658, 3.429, 21.791], [4.944, 10.149, 18.021], [6.41, 8.719, 23.738], [9.908, 8.718, 23.749], [8.169, 8.681, 21.786], [1.057, 0.338, 14.086], [2.906, 6.28, 23.798], [3.97, 0.063, 15.519], [4.658, 0.704, 21.982], [9.905, 4.838, 22.274], [8.157, 5.956, 21.978], [6.409, 1.027, 23.796], [9.429, 10.135, 15.631], [9.887, 5.986, 17.29], [4.657, 7.426, 23.37], [2.761, 6.062, 18.382], [1.15, 8.68, 21.786], [8.16, 3.431, 21.789], [9.934, 9.423, 20.099], [3.465, 5.477, 16.316], [6.419, 9.986, 20.131], [1.157, 0.707, 21.981], [2.904, 4.84, 22.276], [4.656, 5.954, 21.983], [1.145, 3.526, 19.621], [6.473, 4.679, 20.108], [6.409, 3.468, 23.744], [8.31, 2.079, 18.178], [8.16, 0.707, 21.978], [2.931, 7.394, 19.922], [9.881, 4.3, 20.182], [1.156, 3.429, 21.794], [2.903, 8.719, 23.738], [6.408, 6.278, 23.797], [8.16, 2.174, 23.372], [6.408, 4.84, 22.273], [4.432, 7.162, 15.837], [4.659, 8.679, 21.786], [2.869, 4.595, 20.071], [0.951, 7.267, 18.251], [8.044, 8.714, 19.686], [2.98, 9.926, 20.208], [6.344, 2.186, 19.975], [8.383, 7.294, 18.192], [8.159, 7.426, 23.369], [6.233, 7.52, 19.63], [9.903, 3.466, 23.748], [5.16, 4.066, 16.226], [6.638, 0.927, 18.411], [1.154, 7.427, 23.371], [1.636, 10.166, 18.076], [9.904, 6.275, 23.799], [9.908, 10.088, 22.272], [9.907, 1.023, 23.799], [1.155, 5.955, 21.983], [4.513, 8.741, 19.572], [8.487, 4.482, 13.044], [1.732, 1.754, 16.476], [8.087, 3.427, 19.642], [2.907, 3.469, 23.749], [1.157, 2.173, 23.376], [8.405, 0.268, 12.159], [5.841, 8.708, 15.902], [8.084, 8.705, 16.35], [4.804, 6.884, 13.764], [2.487, 6.554, 12.634], [6.53, 0.595, 16.303], [4.28, 3.238, 14.701], [0.081, 0.654, 12.106], [6.821, 1.342, 13.885], [2.87, 1.486, 14.354], [0.637, 8.904, 14.756], [4.703, 5.004, 18.406], [8.011, 9.92, 18.14], [4.958, 4.581, 12.525], [9.386, 4.827, 15.735], [9.881, 1.552, 16.452], [9.028, 4.477, 10.814], [8.232, 4.829, 18.184], [3.976, 7.696, 17.741]]}, "structure_after_r2SCAN": {"cell_angstrom": [10.5, 10.5, 29.0], "elements": "O Si Si O O Si Si O O Si O O Si O O O O O Si O O O O O O O O O Si O O Si O O O Si Si O O O Si O O O Si O O Si O O Si Si Si O Si O O O O Si O O Si Si Si O Si Si O O O O Hf Hf O Hf Hf O O O Hf Hf O O O O O O O O O O Hf O O O Hf Hf Hf O O O O O O Hf O Hf O O O O O O O O O Hf Hf Hf O O O Hf O O O Hf O O Hf Hf Hf O O Hf O O Hf O O Hf O Hf O O Dy O O O O Dy Ba Dy Dy O O Ba O Dy Dy O O", "tags": "1000101111101001001100001010101011101111000010000101110001101010001001101211121122121222121222211212211122211212112222212111111212112122221111221111111111111111111", "positions_angstrom": [[10.432, 2.727, 10.909], [2.773, 7.508, 6.082], [5.548, 6.995, 6.886], [3.584, 1.217, 7.827], [2.433, 2.206, 9.903], [3.217, 6.475, 8.593], [1.709, 6.058, 11.199], [0.924, 1.528, 18.378], [4.031, -0.058, 10.028], [4.632, 10.004, 11.487], [7.716, 2.584, 9.278], [2.497, 7.604, 7.682], [2.328, 0.913, 17.719], [8.548, 8.969, 5.924], [0.393, 4.509, 6.661], [8.563, 8.229, 11.005], [6.854, 7.806, 7.398], [10.115, 5.268, 9.024], [3.755, 1.418, 9.408], [3.19, 7.944, 14.602], [9.142, 8.653, 8.495], [6.147, 5.694, 6.125], [2.276, 0.732, 5.695], [8.913, 0.657, 7.462], [9.458, 2.01, 14.116], [10.33, 0.14, 5.317], [10.201, 6.944, 15.503], [8.212, 4.478, 7.368], [5.659, 9.852, 15.979], [4.796, 1.503, 5.545], [0.089, 6.35, 11.405], [2.027, 4.667, 6.615], [2.858, 6.599, 10.16], [3.725, 8.768, 12.064], [5.024, 2.376, 9.905], [0.05, 9.358, 8.915], [6.216, 3.36, 9.389], [1.936, 2.21, 12.451], [4.527, 0.792, 12.421], [0.189, 8.789, 12.47], [6.69, 4.342, 6.825], [7.545, 0.778, 5.201], [4.416, 7.71, 5.93], [2.776, 3.269, 6.205], [7.71, 9.661, 10.996], [5.593, 3.934, 7.968], [2.401, 5.958, 5.647], [9.656, 5.201, 7.476], [9.346, 6.672, 6.866], [6.15, 9.382, 11.436], [8.824, 0.057, 5.929], [1.524, 2.888, 11.062], [10.184, 7.976, 11.177], [10.37, -0.017, 10.057], [1.202, 10.078, 6.022], [2.55, 5.073, 8.103], [4.798, 6.534, 8.247], [0.644, 8.142, 9.86], [6.628, 4.414, 10.521], [6.364, 1.635, 5.958], [7.428, 3.446, 15.012], [6.475, 1.238, 7.54], [8.958, 3.587, 14.351], [3.366, 1.736, 6.312], [7.773, 1.135, 8.524], [0.888, 9.844, 7.613], [3.601, 7.532, 13.071], [8.456, 7.984, 7.19], [6.737, 3.186, 5.713], [1.941, 4.468, 11.149], [7.51, 10.48, 9.603], [1.851, 8.677, 5.429], [7.064, 5.614, 18.07], [5.14, 1.786, 22.972], [6.532, 5.757, 16.082], [5.141, 2.936, 19.164], [1.789, 8.432, 19.146], [3.389, 0.637, 23.396], [3.388, 1.79, 18.679], [1.55, 4.413, 17.666], [3.387, 9.703, 21.869], [6.892, 9.701, 21.867], [5.808, 2.271, 17.303], [5.14, 3.038, 21.39], [5.394, 9.805, 17.609], [6.892, 8.329, 23.337], [10.39, 8.328, 23.348], [8.651, 8.29, 21.385], [1.243, 0.193, 14.085], [3.388, 5.89, 23.397], [4.541, -0.048, 15.073], [5.14, 0.314, 21.581], [10.387, 4.448, 21.873], [8.639, 5.566, 21.577], [6.891, 0.636, 23.395], [9.858, 9.696, 15.463], [10.356, 5.557, 16.911], [5.139, 7.036, 22.969], [3.219, 5.697, 17.995], [1.632, 8.29, 21.385], [8.642, 3.04, 21.388], [10.41, 9.033, 19.694], [3.876, 5.168, 15.965], [6.888, 9.609, 19.742], [1.639, 0.317, 21.58], [3.386, 4.449, 21.875], [5.138, 5.563, 21.582], [1.626, 3.169, 19.25], [6.956, 4.309, 19.705], [6.891, 3.078, 23.343], [8.806, 1.681, 17.788], [8.642, 0.317, 21.577], [3.391, 7.029, 19.527], [10.355, 3.959, 19.78], [1.639, 3.039, 21.393], [3.386, 8.329, 23.337], [6.89, 5.888, 23.396], [8.642, 1.784, 22.971], [6.89, 4.45, 21.872], [4.845, 6.842, 15.473], [5.141, 8.288, 21.385], [3.361, 4.231, 19.676], [1.412, 6.904, 17.826], [8.518, 8.32, 19.291], [3.448, 9.553, 19.798], [6.837, 1.819, 19.582], [8.861, 6.889, 17.826], [8.641, 7.036, 22.968], [6.697, 7.15, 19.234], [10.385, 3.076, 23.347], [5.631, 3.754, 15.924], [7.138, 0.55, 18.024], [1.636, 7.037, 22.97], [2.096, 9.812, 17.67], [10.386, 5.884, 23.398], [10.39, 9.698, 21.871], [10.39, 0.633, 23.398], [1.637, 5.565, 21.582], [4.989, 8.392, 19.166], [8.824, 4.3, 12.917], [2.226, 1.52, 16.227], [8.577, 3.046, 19.229], [3.39, 3.079, 23.348], [1.639, 1.783, 22.975], [8.371, 0.115, 12.101], [6.212, 8.395, 15.453], [8.451, 8.272, 15.963], [4.892, 6.588, 13.336], [2.337, 6.593, 12.607], [7.048, 0.214, 15.933], [4.705, 2.994, 14.39], [-0.022, 0.679, 12.255], [6.77, 1.272, 13.618], [3.124, 1.304, 14.155], [0.97, 8.578, 14.509], [5.182, 4.62, 17.996], [8.418, 9.48, 17.751], [4.543, 4.27, 12.151], [10.016, 4.153, 15.475], [10.419, 1.188, 15.939], [9.011, 4.393, 10.735], [8.682, 4.446, 17.772], [4.44, 7.362, 17.371]]}, "notes_on_the_results": {"known_limit": "Where our DFT code holds a lanthanide's 4f shell in the core, it uses pslibrary's PAW files with an added f projector. That projector was set by agreement with VASP, so a repeat in VASP isn't wholly independent. "}, "run_times": ["melt and quench of 2 cells with the learned potential PET-MAD, 64 runs (163 atoms): 2,041 to 4,757 s each on 4 vCPUs (AMD EPYC, Intel Xeon).", "r²SCAN relaxation in our DFT code, 128 runs (163 atoms): 119 to 1,450 s each on 16 vCPUs (AMD EPYC, Intel Xeon).", "HSE06 single point in our DFT code, 4 runs (163 atoms): 458 to 1,595 s each on 16 vCPUs (AMD EPYC, Intel Xeon)."]}